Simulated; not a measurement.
{"formula": "Y5Rh2In4", "space_group": "Pbam", "property": "surface energy and work function", "of": {"face": "(0 1 0)", "termination": "half a plane of Y, with In at 1.26 Å beneath it as cut"}, "method": {"name": "r²SCAN on a slab", "program": "dft", "known_error": "In our r²SCAN tests, work functions were 0.2 eV too low on average and up to 0.7 (37 faces of 16 crystals), and five elements' mean surface energies within 21% of measurement; compounds' are untested."}, "notes": ["The surface stress is rough: in our test on one face of a metal, it went from 0.8 to 1.9 N/m with the mesh and the thickness.", "The cut leaves half of one plane on each side, and a face that ends in a whole plane can have very different values.", "The cut breaks 27.5 Y–In (3.22 to 3.46 Å) and 6.9 Y–Y (3.47 to 3.69 Å) bonds per nm², for the two new faces together.", "The slab is bare and stoichiometric. A learned potential (PET-OMat) chose its cut and starting positions, from which r²SCAN relaxed it. A reconstruction may have been missed, and no other thickness was tried."], "values": {"surface_energy_J_per_m2": 1.18, "work_function_eV": 3.39, "tensile_surface_stress_averaged_over_directions_N_per_m": 0.8, "outer_atoms_move_out_from_slab_middle_A": {"Y": -0.22}}, "structure": {"cell": {"a": 8.023, "b": 18.176, "c": 3.626}, "sites": [["Y", "2a", 0, 0, 0], ["Y", "4g", 0.1157, 0.4124, 0], ["Y", "4g", 0.245, 0.2211, 0], ["Rh", "4h", 0.0196, 0.3052, 0.5], ["In", "4h", 0.0713, 0.8494, 0.5], ["In", "4h", 0.2082, 0.5691, 0.5]], "relaxed_in": "r²SCAN", "starting_structure": "a calculated one from the Materials Cloud three-dimensional crystals database, as copied in the data set Massive Atomic Diversity", "slab": {"atoms": 44, "thickness_A": 18.2, "surface_cell": {"a": 3.63, "b": 16.05, "gamma": 90.0}}}, "ground_state": {"method": "r²SCAN", "program": "dft", "energy_above_hull_meV_per_atom": 0, "magnetic_order": "none"}, "notes_on_the_results": {"notes": ["Another cut of this face gives 1.19 J/m², as the mean of its two sides."]}, "run_times": {"this_property": ["The learned potential PET-OMat, first guess at the structure, which DFT may not use (22 atoms): 7 s on 4 vCPUs (AMD EPYC).", "The learned potential PET-OMat, screening and relaxations of candidate slabs, 3 runs (at most 112 atoms): from 73 s (1 face) to 2.7 min (14 faces) on 16 vCPUs, summing to 6.1 min.", "r²SCAN relaxation in a fixed cell, 7 runs (cell with vacuum): from 51 s (22 atoms, 50 k-points, 5 steps) to 2.8 min (88 atoms, 10 k-points, 5 steps) on 16 vCPUs, summing to 12 min.", "r²SCAN single point, 12 runs: from 32 s (22 atoms, 405 k-points) to 2.8 min (88 atoms, 24 k-points, cell with vacuum) on 16 vCPUs, summing to 14 min.", "Together these used 8.8 vCPU-hours.", "These runs were for 7 cuts of its faces together."]}}